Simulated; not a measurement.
{"formula": "Ba2GeS5", "space_group": "Cm", "property": "dielectric response", "method": {"name": "r²SCAN perturbation theory for the field, and r²SCAN+rVV10 finite displacements for the vibrations, at 0 K", "program": "dft", "known_error": "In our tests against measurements, in r²SCAN, electronic permittivities of main-group and closed-shell compounds were typically 4% too high (65 crystals), and static ones under 20 were 4% off (85, mostly measured at room temperature)."}, "notes": ["The indices and the reflectance, at normal incidence, hold well below the gap and above the vibrations, and the polarisability is by Clausius and Mossotti's relation. A single permittivity is a mean over directions, and the single index and the reflectance follow from the mean electronic permittivity. The principal indices are listed lowest first, and the birefringence is their spread.", "Tensors have x along a and y in the plane of a and b, and a Born tensor is that of the atom at its site's listed position, with a row for each direction of the field. An element's sites are numbered in the structure's order.", "The listed frequencies are harmonic, at Γ and transverse, with each degenerate set given once. Stability away from Γ wasn't calculated.", "The static permittivity is for a cell that keeps its shape, so it leaves out any part from a piezoelectric strain.", "The remaining notes are on the crystal's structure and ground state.", "The gap in r²SCAN+rVV10 is typically 20 to 30% too narrow, by our tests."], "structure": {"cell": {"a": 8.3, "b": 10.153, "c": 6.485, "beta": 127.5}, "sites": [["Ba", "4b", 0, 0.2395, 0], ["Ge", "2a", 0.4899, 0, 0.365], ["S", "2a", 0.2433, 0, 0.9458], ["S", "2a", 0.751, 0, 0.079], ["S", "2a", 0.7989, 0, 0.4328], ["S", "4b", 0.4846, 0.1945, 0.5062]], "relaxed_in": "r²SCAN+rVV10", "starting_structure": "a calculated one from the Alexandria database"}, "values": {"static_permittivity": 12.4, "electronic_permittivity": 4.97, "ionic_permittivity": 7.47, "refractive_index": 2.23, "principal_refractive_indices": [2.193, 2.238, 2.254], "birefringence": 0.06, "reflectance_below_the_gap": 0.145, "electronic_polarisability_Å3_per_formula_unit": 29.5, "static_permittivity_tensor": [[11.3, 0, 0.4], [0, 12.4, 0], [0.4, 0, 13.6]], "electronic_permittivity_tensor": [[4.84, 0, -0.07], [0, 5.08, 0], [-0.07, 0, 4.98]], "born_charges_e": [{"site": "Ba", "mean": 2.79, "tensor": [[2.82, 0.01, -0.06], [0, 2.83, 0.19], [-0.07, 0.19, 2.71]]}, {"site": "Ge", "mean": 2.39, "tensor": [[2.4, 0, 0.01], [0, 2.66, 0], [-0.52, 0, 2.11]]}, {"site": "S1", "mean": -1.83, "tensor": [[-1.69, 0, -0.26], [0, -2.06, 0], [-0.11, 0, -1.74]]}, {"site": "S2", "mean": -1.28, "tensor": [[-1.65, 0, 0.24], [0, -1.59, 0], [0.22, 0, -0.6]]}, {"site": "S3", "mean": -1.13, "tensor": [[-1.29, 0, -0.36], [0, -1.17, 0], [0.07, 0, -0.93]]}, {"site": "S4", "mean": -1.86, "tensor": [[-1.7, 0.25, 0.24], [0.33, -1.75, -0.27], [0.24, -0.44, -2.13]]}], "infrared_active_frequencies_cm-1": [46, 61, 74, 76, 87, 92, 110, 114, 141, 147, 159, 167, 182, 193, 203, 229, 321, 379, 409, 428, 494], "permittivity_that_each_adds": [0.45, 0.96, 1.47, 0.98, 0.67, 0.09, 0.71, 0.11, 0.0, 0.2, 0.51, 0.03, 0.01, 0.49, 0.27, 0.18, 0.06, 0.08, 0.09, 0.1, 0.0], "other_optical_frequencies_cm-1": [], "highest_polar_longitudinal_frequency_cm-1": 494}, "ground_state": {"method": "r²SCAN+rVV10", "program": "dft", "energy_above_hull_meV_per_atom": 88, "magnetic_order": "none"}, "notes_on_the_results": {"notes": ["Of the 7.47 that the ions add to the mean permittivity, 1.47 comes from the vibration at 74 cm⁻¹ (kinetic energy 59% Ba, 27% S and 14% Ge), 0.98 from that at 76 cm⁻¹ (45% S and 45% Ba) and 0.96 from that at 61 cm⁻¹ (73% Ba and 19% S). The lowest vibration that adds 0.1 or more is at 46 cm⁻¹ (83% Ba and 16% S), and adds 0.45. The polar vibrations' mean frequency, weighted by what each adds and taken over inverse squares, is 81 cm⁻¹.", "The lowest optical vibration's kinetic energy is 83% Ba and 16% S, and the highest one's 100% S."]}, "run_times": {"this_property": ["r²SCAN+rVV10 finite-difference Γ-point phonons with their ground state (8 atoms, 80 k-points): 31 s on 16 vCPUs (AMD EPYC).", "r²SCAN DFPT permittivity and Born charges with their ground state (8 atoms, 80 k-points, further k-points of its own for the field's response): 18 s on 16 vCPUs (AMD EPYC).", "Together these used 13 vCPU-minutes."]}}